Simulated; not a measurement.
{"formula": "BaMgFeF7", "space_group": "P2_1/c", "property": "refractive index and optical absorption", "method": {"name": "r²SCAN+U by independent particles, moved to HSE06's gap, without excitons, local fields, phonons or spin–orbit coupling", "program": "dft", "known_error": "We have no test on magnets, and in our tests on 54 other crystals with direct gaps over 1.2 eV, it missed the refractive index measured below the gap by 3% on average."}, "notes": ["In a magnet one shift for all transitions is crude, and those within an ion's own shell, which colour many such crystals, are missing.", "The onsets share the error of HSE06's gap. In our tests on 44 magnetic insulators of 3d metals, HSE06 missed the measured gap, mostly an edge of absorption, by 0.7 eV on average, and was usually too wide.", "The remaining notes are on the crystal's structure and ground state.", "In our tests on five chlorides and bromides, the gap in r²SCAN with a U was up to 1.5 eV too narrow. We have tested no fluoride, whose gap may be several eV too narrow.", "r²SCAN+U can choose the wrong magnetic order, or give one to a crystal that really has none."], "caution": "The crystal's structure or ground state is in some doubt; see the notes after the results.", "structure": {"cell": {"a": 5.545, "b": 9.861, "c": 9.566, "beta": 92.94}, "sites": [["Ba", "4e", 0.2369, 0.1791, 0.0009], ["Mg", "4e", 0.1982, 0.6063, 0.8098], ["Fe", "4e", 0.3051, 0.6093, 0.187], ["F", "4e", 0.0288, 0.7151, 0.2488], ["F", "4e", 0.1134, 0.5405, 0.6275], ["F", "4e", 0.1254, 0.0491, 0.6299], ["F", "4e", 0.2462, 0.6898, 0.0002], ["F", "4e", 0.3831, 0.053, 0.3739], ["F", "4e", 0.3871, 0.5426, 0.3679], ["F", "4e", 0.4762, 0.7193, 0.7475]], "relaxed_in": "r²SCAN+U (U = 2.5 eV on Fe)", "starting_structure": "a calculated one from the Materials Project"}, "values": {"refractive_index_at_long_wavelengths": 1.53, "electronic_permittivity": 2.33, "refractive_index_at_589_nm": 1.54, "refractive_index_at_589_nm_by_polarisation": {"at 30° from a": 1.53, "along b": 1.54, "at 33° from c": 1.55}, "birefringence_at_long_wavelengths": 0.015, "birefringence_at_589_nm": 0.017, "abbe_number": 61, "onset_of_direct_absorption_at_1_per_μm_eV": 5.38, "onset_above_band_gap_eV": 0.07, "onset_of_direct_absorption_at_10_per_μm_eV": 6.31, "direct_absorption_at_589_nm_per_μm": 0, "efficiency_of_an_ideal_solar_cell_0.5_μm_thick_by_direct_absorption_percent": 0.0}, "ground_state": {"method": "r²SCAN+U", "program": "dft", "energy_above_hull_meV_per_atom": 3, "magnetic_order": "antiferromagnetic", "kind_of_order_is_decided_in_this_method": false}, "notes_on_the_results": {"notes": ["Every transition is moved up by 1.36 eV, which makes the least direct gap 5.31 eV, as in HSE06. That is also its band gap.", "The transition across r²SCAN+U's least direct gap, at Γ, is forbidden or nearly so: its Kane energy 2|p|²/m is under 0.01 eV. No transition at that point up to 3.0 eV higher has a mean Kane energy of 1 eV.", "Some polarisation reaches 1 per μm at 5.36 eV, and at 5.56 eV all of them do, a spread of 0.20 eV. The first polarisation lies at 23° from c and the last at 13° from a, 82° apart. In between, the strongest absorption falls back to 0.39 per μm, at 5.44 eV.", "Up to 12 eV, the mean ε₂, smoothed by 0.1 eV, has peaks of 0.99 at 6.7 eV, 1.0 at 8.0 eV and 1.0 at 9.2 eV.", "The remaining notes are on the crystal's structure and ground state.", "The magnetic order is undecided, since the lowest states are too close to rank with confidence.", "The gap depends on the order: in r²SCAN+U and on the same k-points, another state, with a net moment of 2.5 μB per formula unit, has a gap that is 0.07 eV narrower."]}, "run_times": {"this_property": ["HSE06 single point with band energies (40 atoms, 12 k-points, bands at 6 k-points, spin-polarised): 1.9 min on 16 vCPUs (AMD EPYC).", "r²SCAN+U single point with independent-particle optics (40 atoms, 84 k-points, 324 bands, k·p interpolation between the k-points, spin-polarised): 4.4 min on 16 vCPUs (AMD EPYC).", "r²SCAN+U single point with independent-particle optics (40 atoms, 84 k-points, 1 k-point for the optics, 107 empty bands, spin-polarised): 3.9 min on 16 vCPUs (AMD EPYC).", "Together these used 2.7 vCPU-hours."]}}